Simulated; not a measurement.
{"series": "dissociative adsorption, as the cover of the other sites changes (reaction: Si₂H₆(g) → Si₂H₅* + H*; crystal: Si; face: (001)-2×1 with rebonded SB steps; at two neighbouring rebonded atoms at a step's foot (bare Si and bare Si))", "what_changes": "the cover of the other sites", "about": "These values are gathered from the members' own records, and the series may have further members that aren't given here. A pair of members is compared in the methods that have both. The methods disagree on it if two put it in opposite orders, each by more than any stated margin, and it's otherwise too close to tell if one is within that margin. Signs are counted likewise. A percentage is null where the mean size is within the margin. Agreement between methods doesn't show that they're right.", "quantities": [{"quantity": "the barrier from the lowest earlier minimum on the surface to the saddle, in eV", "methods_and_checks": ["Plane-wave PAW DFT on slabs in the DFT code, with no zero-point terms. A learned potential proposed the structures, r²SCAN+rVV10 converged them, and any other method is a single point on those. This sort of step missed our check against measurements. Against 3 measured activation energies of hydrides' and HCl's sticking on Si(001) and Ge(001), with zero-point terms added and the lowest of our mechanisms for each, r²SCAN+rVV10 was off by 0.33 eV on average (98% of their mean size), and too low in each. On the same structures the error was 0.26 eV (77%) in HSE06-D3(BJ), 0.21 eV (62%) in rev-vdW-DF2, 0.19 eV (57%) in RPBE. An apparent activation energy of sticking is only a rough measure of the saddle's energy from the gas. RPBE has no dispersion term, so can put a state that dispersion binds, as it does a large adsorbed molecule, far too high. The methods' agreement is therefore also counted without it."], "members": [{"member": "H", "r²SCAN+rVV10": 0.08, "HSE06-D3(BJ)": 0.06, "rev-vdW-DF2": -0.06, "RPBE": 0.02}, {"member": "none", "note": "Its own record lists a doubt.", "r²SCAN+rVV10": 0.18, "HSE06-D3(BJ)": 0.23, "rev-vdW-DF2": 0.21, "RPBE": 0.18}], "agreement": {"margin": 0.03, "all methods but RPBE": {"on_each_member's_sign": {"agree": 1, "disagree": 1}, "on_each_pair's_order": {"agree": 1, "disagree": 0}}, "all methods": {"on_each_member's_sign": {"agree": 1, "disagree": 1}, "on_each_pair's_order": {"agree": 1, "disagree": 0}}, "HSE06-D3(BJ) against r²SCAN+rVV10": {"on_each_member's_sign": {"agree": 2, "disagree": 0}, "on_each_pair's_order": {"agree": 1, "disagree": 0}, "mean_difference": 0.015, "mean_absolute_difference_as_percent_of_the_mean_size": 26.9, "mean_absolute_difference_in_changes_between_members_as_percent_of_their_mean_size": 70.0}, "rev-vdW-DF2 against r²SCAN+rVV10": {"on_each_member's_sign": {"agree": 1, "disagree": 1}, "on_each_pair's_order": {"agree": 1, "disagree": 0}, "mean_difference": -0.055, "mean_absolute_difference_as_percent_of_the_mean_size": 65.4, "mean_absolute_difference_in_changes_between_members_as_percent_of_their_mean_size": 170.0}, "RPBE against r²SCAN+rVV10": {"on_each_member's_sign": {"agree": 1, "disagree": 0, "too_close_to_tell": 1}, "on_each_pair's_order": {"agree": 1, "disagree": 0}, "mean_difference": -0.03, "mean_absolute_difference_as_percent_of_the_mean_size": 23.1, "mean_absolute_difference_in_changes_between_members_as_percent_of_their_mean_size": 60.0}}}, {"quantity": "the largest rise on the whole way from the reactants to the products, any desorption included, in eV", "methods_and_checks": ["Plane-wave PAW DFT on slabs in the DFT code, with no zero-point terms. A learned potential proposed the structures, r²SCAN+rVV10 converged them, and any other method is a single point on those. This sort of step missed our check against measurements. Against 3 measured activation energies of hydrides' and HCl's sticking on Si(001) and Ge(001), with zero-point terms added and the lowest of our mechanisms for each, r²SCAN+rVV10 was off by 0.33 eV on average (98% of their mean size), and too low in each. On the same structures the error was 0.26 eV (77%) in HSE06-D3(BJ), 0.21 eV (62%) in rev-vdW-DF2, 0.19 eV (57%) in RPBE. An apparent activation energy of sticking is only a rough measure of the saddle's energy from the gas. RPBE has no dispersion term, so can put a state that dispersion binds, as it does a large adsorbed molecule, far too high. The methods' agreement is therefore also counted without it."], "members": [{"member": "H", "r²SCAN+rVV10": 0.08, "HSE06-D3(BJ)": 0.06, "rev-vdW-DF2": 0.0, "RPBE": 0.25}, {"member": "none", "note": "Its own record lists a doubt.", "r²SCAN+rVV10": 0.18, "HSE06-D3(BJ)": 0.23, "rev-vdW-DF2": 0.21, "RPBE": 0.23}], "agreement": {"margin": 0.03, "all methods but RPBE": {"on_each_member's_sign": {"agree": 1, "disagree": 0, "too_close_to_tell": 1}, "on_each_pair's_order": {"agree": 1, "disagree": 0}}, "all methods": {"on_each_member's_sign": {"agree": 1, "disagree": 0, "too_close_to_tell": 1}, "on_each_pair's_order": {"agree": 0, "disagree": 0, "too_close_to_tell": 1}}, "HSE06-D3(BJ) against r²SCAN+rVV10": {"on_each_member's_sign": {"agree": 2, "disagree": 0}, "on_each_pair's_order": {"agree": 1, "disagree": 0}, "mean_difference": 0.015, "mean_absolute_difference_as_percent_of_the_mean_size": 26.9, "mean_absolute_difference_in_changes_between_members_as_percent_of_their_mean_size": 70.0}, "rev-vdW-DF2 against r²SCAN+rVV10": {"on_each_member's_sign": {"agree": 1, "disagree": 0, "too_close_to_tell": 1}, "on_each_pair's_order": {"agree": 1, "disagree": 0}, "mean_difference": -0.025, "mean_absolute_difference_as_percent_of_the_mean_size": 42.3, "mean_absolute_difference_in_changes_between_members_as_percent_of_their_mean_size": 110.0}, "RPBE against r²SCAN+rVV10": {"on_each_member's_sign": {"agree": 2, "disagree": 0}, "on_each_pair's_order": {"agree": 0, "disagree": 0, "too_close_to_tell": 1}, "mean_difference": 0.11, "mean_absolute_difference_as_percent_of_the_mean_size": 84.6, "mean_absolute_difference_in_changes_between_members_as_percent_of_their_mean_size": 120.0}}}, {"quantity": "the saddle's energy from the gas, in eV", "methods_and_checks": ["Plane-wave PAW DFT on slabs in the DFT code, with no zero-point terms. A learned potential proposed the structures, r²SCAN+rVV10 converged them, and any other method is a single point on those. This sort of step missed our check against measurements. Against 3 measured activation energies of hydrides' and HCl's sticking on Si(001) and Ge(001), with zero-point terms added and the lowest of our mechanisms for each, r²SCAN+rVV10 was off by 0.33 eV on average (98% of their mean size), and too low in each. On the same structures the error was 0.26 eV (77%) in HSE06-D3(BJ), 0.21 eV (62%) in rev-vdW-DF2, 0.19 eV (57%) in RPBE. An apparent activation energy of sticking is only a rough measure of the saddle's energy from the gas. RPBE has no dispersion term, so can put a state that dispersion binds, as it does a large adsorbed molecule, far too high. The methods' agreement is therefore also counted without it."], "members": [{"member": "H", "r²SCAN+rVV10": -0.32, "HSE06-D3(BJ)": -0.56, "rev-vdW-DF2": -0.52, "RPBE": 0.25}, {"member": "none", "note": "Its own record lists a doubt.", "r²SCAN+rVV10": -0.53, "HSE06-D3(BJ)": -0.71, "rev-vdW-DF2": -0.46, "RPBE": 0.23}], "agreement": {"margin": 0.03, "all methods but RPBE": {"on_each_member's_sign": {"agree": 2, "disagree": 0}, "on_each_pair's_order": {"agree": 0, "disagree": 1}}, "all methods": {"on_each_member's_sign": {"agree": 0, "disagree": 2}, "on_each_pair's_order": {"agree": 0, "disagree": 1}}, "HSE06-D3(BJ) against r²SCAN+rVV10": {"on_each_member's_sign": {"agree": 2, "disagree": 0}, "on_each_pair's_order": {"agree": 1, "disagree": 0}, "mean_difference": -0.21, "mean_absolute_difference_as_percent_of_the_mean_size": 49.4, "mean_absolute_difference_in_changes_between_members_as_percent_of_their_mean_size": 28.6}, "rev-vdW-DF2 against r²SCAN+rVV10": {"on_each_member's_sign": {"agree": 2, "disagree": 0}, "on_each_pair's_order": {"agree": 0, "disagree": 1}, "mean_difference": -0.065, "mean_absolute_difference_as_percent_of_the_mean_size": 31.8, "mean_absolute_difference_in_changes_between_members_as_percent_of_their_mean_size": 128.6}, "RPBE against r²SCAN+rVV10": {"on_each_member's_sign": {"agree": 0, "disagree": 2}, "on_each_pair's_order": {"agree": 0, "disagree": 0, "too_close_to_tell": 1}, "mean_difference": 0.665, "mean_absolute_difference_as_percent_of_the_mean_size": 156.5, "mean_absolute_difference_in_changes_between_members_as_percent_of_their_mean_size": 90.5}}}, {"quantity": "the adsorption energy, in eV", "methods_and_checks": ["Plane-wave PAW DFT on slabs in the DFT code, with no zero-point terms. A learned potential proposed the structures, r²SCAN+rVV10 converged them, and any other method is a single point on those. This sort of step missed our check against measurements. Against 3 measured activation energies of hydrides' and HCl's sticking on Si(001) and Ge(001), with zero-point terms added and the lowest of our mechanisms for each, r²SCAN+rVV10 was off by 0.33 eV on average (98% of their mean size), and too low in each. On the same structures the error was 0.26 eV (77%) in HSE06-D3(BJ), 0.21 eV (62%) in rev-vdW-DF2, 0.19 eV (57%) in RPBE. An apparent activation energy of sticking is only a rough measure of the saddle's energy from the gas. RPBE has no dispersion term, so can put a state that dispersion binds, as it does a large adsorbed molecule, far too high. The methods' agreement is therefore also counted without it."], "members": [{"member": "H", "r²SCAN+rVV10": -0.4, "HSE06-D3(BJ)": -0.61, "rev-vdW-DF2": -0.46, "RPBE": 0.23}, {"member": "none", "note": "Its own record lists a doubt.", "r²SCAN+rVV10": -0.71, "HSE06-D3(BJ)": -0.94, "rev-vdW-DF2": -0.68, "RPBE": 0.05}], "agreement": {"margin": 0.03, "all methods but RPBE": {"on_each_member's_sign": {"agree": 2, "disagree": 0}, "on_each_pair's_order": {"agree": 1, "disagree": 0}}, "all methods": {"on_each_member's_sign": {"agree": 0, "disagree": 2}, "on_each_pair's_order": {"agree": 1, "disagree": 0}}, "HSE06-D3(BJ) against r²SCAN+rVV10": {"on_each_member's_sign": {"agree": 2, "disagree": 0}, "on_each_pair's_order": {"agree": 1, "disagree": 0}, "mean_difference": -0.22, "mean_absolute_difference_as_percent_of_the_mean_size": 39.6, "mean_absolute_difference_in_changes_between_members_as_percent_of_their_mean_size": 6.5}, "rev-vdW-DF2 against r²SCAN+rVV10": {"on_each_member's_sign": {"agree": 2, "disagree": 0}, "on_each_pair's_order": {"agree": 1, "disagree": 0}, "mean_difference": -0.015, "mean_absolute_difference_as_percent_of_the_mean_size": 8.1, "mean_absolute_difference_in_changes_between_members_as_percent_of_their_mean_size": 29.0}, "RPBE against r²SCAN+rVV10": {"on_each_member's_sign": {"agree": 0, "disagree": 2}, "on_each_pair's_order": {"agree": 1, "disagree": 0}, "mean_difference": 0.695, "mean_absolute_difference_as_percent_of_the_mean_size": 125.2, "mean_absolute_difference_in_changes_between_members_as_percent_of_their_mean_size": 41.9}}}, {"quantity": "the reaction energy, in eV", "methods_and_checks": ["Plane-wave PAW DFT on slabs in the DFT code, with no zero-point terms. A learned potential proposed the structures, r²SCAN+rVV10 converged them, and any other method is a single point on those. This sort of step missed our check against measurements. Against 3 measured activation energies of hydrides' and HCl's sticking on Si(001) and Ge(001), with zero-point terms added and the lowest of our mechanisms for each, r²SCAN+rVV10 was off by 0.33 eV on average (98% of their mean size), and too low in each. On the same structures the error was 0.26 eV (77%) in HSE06-D3(BJ), 0.21 eV (62%) in rev-vdW-DF2, 0.19 eV (57%) in RPBE. An apparent activation energy of sticking is only a rough measure of the saddle's energy from the gas. RPBE has no dispersion term, so can put a state that dispersion binds, as it does a large adsorbed molecule, far too high. The methods' agreement is therefore also counted without it."], "members": [{"member": "H", "r²SCAN+rVV10": -2.65, "HSE06-D3(BJ)": -2.84, "rev-vdW-DF2": -2.64, "RPBE": -2.05}, {"member": "none", "note": "Its own record lists a doubt.", "r²SCAN+rVV10": -2.83, "HSE06-D3(BJ)": -3.03, "rev-vdW-DF2": -2.55, "RPBE": -1.89}], "agreement": {"margin": 0.03, "all methods but RPBE": {"on_each_member's_sign": {"agree": 2, "disagree": 0}, "on_each_pair's_order": {"agree": 0, "disagree": 1}}, "all methods": {"on_each_member's_sign": {"agree": 2, "disagree": 0}, "on_each_pair's_order": {"agree": 0, "disagree": 1}}, "HSE06-D3(BJ) against r²SCAN+rVV10": {"on_each_member's_sign": {"agree": 2, "disagree": 0}, "on_each_pair's_order": {"agree": 1, "disagree": 0}, "mean_difference": -0.195, "mean_absolute_difference_as_percent_of_the_mean_size": 7.1, "mean_absolute_difference_in_changes_between_members_as_percent_of_their_mean_size": 5.6}, "rev-vdW-DF2 against r²SCAN+rVV10": {"on_each_member's_sign": {"agree": 2, "disagree": 0}, "on_each_pair's_order": {"agree": 0, "disagree": 1}, "mean_difference": 0.145, "mean_absolute_difference_as_percent_of_the_mean_size": 5.3, "mean_absolute_difference_in_changes_between_members_as_percent_of_their_mean_size": 150.0}, "RPBE against r²SCAN+rVV10": {"on_each_member's_sign": {"agree": 2, "disagree": 0}, "on_each_pair's_order": {"agree": 0, "disagree": 1}, "mean_difference": 0.77, "mean_absolute_difference_as_percent_of_the_mean_size": 28.1, "mean_absolute_difference_in_changes_between_members_as_percent_of_their_mean_size": 188.9}}}]}